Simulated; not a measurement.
{"formula": "Ca3Pd4Sn2P2", "space_group": "P-3m1", "property": "electric field gradients and quadrupole couplings", "method": {"name": "r²SCAN", "program": "dft", "known_error": "In our tests on 74 crystals, 83 quadrupole couplings of various elements lay typically 10% from the measured ones, and within 25% four times in five, though small ones can be far off."}, "notes": ["The gradients are for atoms at rest. Vzz is the tensor's principal value of largest size. A coupling is the size of eQVzz/h, for the isotope's tabulated quadrupole moment Q (Stone, IAEA, INDC(NDS)-0833, 2021). A site's number counts its element's sites in the structure's order.", "Spin–orbit coupling is left out, which can move the gradients at and beside Sn. In our tests it moved some heavy elements' by next to nothing, and Bi's in Bi₂Se₃ by over half."], "caution": "Some of these results are doubtful; see the notes after them.", "structure": {"cell": {"a": 4.379, "c": 13.484}, "sites": [["Ca", "1a", 0, 0, 0], ["Ca", "2c", 0, 0, 0.2603], ["Pd", "2d", "1/3", "2/3", 0.1363], ["Pd", "2d", "1/3", "2/3", 0.6376], ["Sn", "2d", "1/3", "2/3", 0.4361], ["P", "2d", "1/3", "2/3", 0.8459]], "relaxed_in": "r²SCAN", "starting_structure": "a calculated one from the Alexandria database"}, "values": {"sites": {"Ca1": {"Vzz_1e21_V_per_m2": -0.36, "asymmetry": 0.0, "Vzz_axis": "along c", "isotope": "43Ca", "quadrupole_coupling_size_MHz": 0.353, "highest_NQR_line_MHz": 0.076}, "Ca2": {"Vzz_1e21_V_per_m2": 1.51, "asymmetry": 0.0, "Vzz_axis": "along c", "isotope": "43Ca", "quadrupole_coupling_size_MHz": 1.49, "highest_NQR_line_MHz": 0.319}, "Pd1": {"Vzz_1e21_V_per_m2": null}, "Pd2": {"Vzz_1e21_V_per_m2": null}, "Sn": {"Vzz_1e21_V_per_m2": -4.03, "asymmetry": 0.0}, "P": {"Vzz_1e21_V_per_m2": -0.13, "asymmetry": 0.0}}}, "ground_state": {"method": "r²SCAN", "program": "dft", "energy_above_hull_meV_per_atom": 88, "magnetic_order": "none"}, "notes_on_the_results": {"notes": ["In 10²¹ V/m², Vzz comes out as +11.3 (asymmetry 0.00) at Pd1 and −4.61 (asymmetry 0.00) at Pd2. That isn't given as a value, since it's what is left of large parts that cancel, on which our codes have disagreed.", "At Sn and P, a coarser mesh of k-points may change the gradient by up to a quarter, or by 0.04 × 10²¹ V/m² where it is small."]}, "run_times": {"this_property": ["r²SCAN single point with electric field gradients (11 atoms, 900 k-points): 8 s on 16 vCPUs (AMD EPYC).", "r²SCAN single point with electric field gradients (11 atoms, 484 k-points): 31 s on 4 vCPUs (Intel Xeon).", "Together these used 4.2 vCPU-minutes."]}}